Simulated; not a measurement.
{"formula": "Mn4Co8GaSi3", "space_group": "R-3m", "property": "magnetocrystalline anisotropy and orbital moments", "method": {"name": "r²SCAN with spin–orbit coupling, in the projected form, by second variation, summed by tetrahedra", "program": "dft", "known_error": "On 20 ferromagnetic metals in our tests, given their measured structures and orders, it had the measured easy direction for 16 and the anisotropy constant within a factor of two for 10, but another order can reverse its sign. r²SCAN has no unique form for spins that can tilt. On 60 random magnets with small cells, in the DFT code but with smearing, older PAW data and coarser k-meshes, the spin–orbit part in its multicollinear form, which we trust less, differed from the projected form's by a median of 21%, and had the other sign for 6. In the projected form, second variation came within 10% of self-consistent runs for 56 of the 58 of those that had both."}, "notes": ["The anisotropy is for 0 K, and includes the dipolar energy. We haven't tested the orbital moments against measurements.", "An element's sites are numbered as they come in the structure.", "The remaining notes are on the crystal's structure and ground state.", "r²SCAN can give a metal moments that are too large, or that the real one lacks, and can choose the wrong order."], "caution": "Some of these results are doubtful; see the notes after them.", "values": {"anisotropy_constant_MJ_per_m3": -0.0031, "anisotropy_energy_meV_per_magnetic_atom": -0.0003, "easy_plane_at_right_angles_to": "c", "direction_is_clear_of_the_k_point_error": false, "spin_magnetisation_T": 1.26, "orbital_moments_μB": {"spins along c": {"Mn1": 0.015, "Mn2": 0.016, "Co1": 0.018, "Co2": 0.022, "Co3": 0.018, "Co4": 0.021}, "spins along a": {"Mn1": 0.015, "Mn2": 0.015, "Co1": 0.019, "Co2": 0.022, "Co3": 0.02, "Co4": 0.02}}}, "structure": {"cell": {"a": 3.962, "c": 38.84}, "sites": [["Mn", "6c", 0, 0, 0.1254], ["Mn", "6c", 0, 0, 0.3751], ["Co", "6c", 0, 0, 0.0642], ["Co", "6c", 0, 0, 0.1875], ["Co", "6c", 0, 0, 0.3109], ["Co", "6c", 0, 0, 0.4379], ["Ga", "3a", 0, 0, 0], ["Si", "3b", 0, 0, 0.5], ["Si", "6c", 0, 0, 0.2498]], "relaxed_in": "r²SCAN", "starting_structure": "a calculated one, made by putting other elements into a structure from the Materials Project or the Crystallography Open Database and relaxing it with the learned potential PET-OMat"}, "ground_state": {"method": "r²SCAN", "program": "dft", "energy_above_hull_meV_per_atom": 0, "magnetic_order": "ferromagnetic"}, "notes_on_the_results": {"notes": ["Spin–orbit coupling is added to the collinear state by second variation. In r²SCAN the spin moments within atomic spheres are Mn1 3.03, Mn2 3.00, Co1 0.97, Co2 1.06, Co3 0.99, Co4 1.02, Ga −0.07, Si1 −0.07, Si2 −0.06 μB. The magnetic atoms are taken to be those of Mn1, Mn2, Co1, Co2, Co3 and Co4.", "The spins come out lying in the plane at right angles to c. Along c they cost 0.0003 meV per magnetic atom more, so K = −0.0031 MJ/m³, to within about 0.0077 from the k-points and how they are summed. K is too near its error, so which direction is easier isn't settled.", "In meV per magnetic atom, the energy along a less that along c is made of −0.0002 from spin–orbit coupling in second variation with smearing, +0.0001 from removing the smearing and −0.0002 from the dipolar fields between the atoms (without a sample's shape). Half the change in each element's spin–orbit energy is Mn −0.0006, Co −0.0002, Ga +0.0006, Si −0.0001. That splits what two elements cause together equally between them, and would add up to the first part if second order were exact. The shares leave out what removing the smearing adds, so they are at best a rough guide to which element causes the anisotropy.", "Orbital moments are means over a site's atoms, projected on orthogonalised (Löwdin) atomic orbitals, in second variation, and positive where parallel to the atom's spin.", "The anisotropy field 2|K|/M would be 0.0062 T, but no field, magnetic hardness or energy product is given as a value, since K's sign isn't settled.", "The elements' parts nearly cancel, so second variation may be far off a self-consistent result.", "The dipolar part is summed over the spin density of the run without spin–orbit coupling. It leaves out each atom's field on itself, taking an atom to be all the points that lie nearest to it.", "In its projected form, r²SCAN sees the spin density only along the direction that is being tested, so a tilt of the spins away from that direction has no exchange field.", "By the DFT code's own check, second variation's spin–orbit part may be off even in sign, through terms of higher order in the coupling or too coarse a k-mesh.", "The finest k-mesh has 2,048 points. The directions' energies are summed on it by tetrahedra, which have no smearing but converge more slowly with the k-mesh. The density, the spin and orbital moments and the elements' shares have a Gaussian smearing of 0.1 eV. The PAW data and the cutoff, of 561 eV, are the defaults of the DFT code."]}, "run_times": {"this_property": ["r²SCAN single point (16 atoms, 256 k-points, spin-polarised): 21 s on 4 vCPUs (Intel Xeon).", "NumPy and SciPy, dipolar sum over the spin density: 8 s on 4 vCPUs (Intel Xeon).", "r²SCAN single point with force-theorem magnetic anisotropy, continued from the converged state, 2 runs (16 atoms, 256 k-points, spin-polarised): 74 s and 4.4 min (2,048-point k-mesh for the non-self-consistent bands) on 4 vCPUs (Intel Xeon).", "Together these used 24 vCPU-minutes."]}}